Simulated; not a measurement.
{"formula": "BaZrSe3", "space_group": "C222_1", "property": "orbital make-up of the electronic states", "method": {"name": "r²SCAN+rVV10, with Löwdin's projections of the states", "program": "our DFT code", "known_error": "In our tests on 61 crystals, our DFT code and VASP agreed within 0.05 eV on a centre and 1 point on a share nine times in ten, but another choice of orbitals often changes a share by 10 to 60% of itself, and typically moves a centre by 0.1 eV, or by 0.3 for an early metal's d and 0.7 for a metal's p."}, "notes": ["Our DFT code projects the states on free atoms' orbitals, made orthogonal by Löwdin's method, and our own script averages over energy, so counts and shares are approximate.", "A shell's centre is the mean energy of the middle 80% of its filled states, over all its element's atoms, and its marks are the means around their 10% and 90% points. Its count includes its share of the bonds, so a formally empty shell has one too.", "Energies are from the Fermi level, and states are counted down to −17 eV. A shell may have gaps between its marks, so its centre is a mean and needn't be a level. Weight in a distant band can pull a mark far out, and the centre too.", "Densities of states are of both spins, and are converged to about 5%, except beside narrow peaks and in dips. Those at the Fermi level are averaged over about 0.1 eV, so beside a steep edge they take in its tail.", "The rest of the states lies in shells that aren't named, such as most elements' outer s, or in no orbital, as between the atoms. Most metals' empty p shells aren't projected on, so their neighbours' counts and shares take in part of that weight.", "The empty d shell of Ba is projected on for the shares, and not for the counts.", "The d shell of Ba is wide enough to take in part of the neighbours' states, so its weight at the Fermi level can be too high.", "These states are calculated without spin–orbit coupling, which would split Ba 5p and Se 4p."], "caution": "The crystal's structure or ground state is in some doubt; see the notes after the results.", "structure": {"cell": {"a": 7.167, "b": 12.399, "c": 6.363}, "sites": [["Ba", "4b", 0, 0.1689, 0.25], ["Zr", "4a", 0.5289, 0, 0], ["Se", "4b", 0, 0.6728, 0.25], ["Se", "8c", 0.2393, 0.0866, 0.7639]], "relaxed_in": "r²SCAN+rVV10", "starting_structure": "a calculated one from the Alexandria database"}, "values": {"filled_shells": {"Ba 5p": {"electrons_per_atom": 6.0, "centre_eV": -13.56, "lower_mark_eV": -13.8, "upper_mark_eV": -12.9}, "Zr 4d": {"electrons_per_atom": 2.8, "centre_eV": null, "lower_mark_eV": null, "upper_mark_eV": -1.4}, "Se 4p": {"electrons_per_atom": 4.8, "centre_eV": -2.45, "lower_mark_eV": -4.0, "upper_mark_eV": -0.8}}, "states_at_the_fermi_level_per_eV_per_atom": 0.023, "mean_states_per_eV_per_atom_in_ranges_from_the_fermi_level": {"−1.5 to 0 eV": 0.54, "−0.3 to 0 eV": 0.075, "0 to 0.3 eV": 0.027, "0 to 1.5 eV": 0.097}, "shares_at_the_fermi_level_percent": {"Se 4p": 72, "Zr 4d": 23, "Ba 5d": 2, "the rest": 2}, "states_at_the_fermi_level_per_eV_per_atom_of_its_element": {"Ba 5d": 0.002, "Zr 4d": 0.027, "Se 4p": 0.028}}, "ground_state": {"method": "r²SCAN+rVV10", "program": "our DFT code", "energy_above_hull_meV_per_atom": 74, "magnetic_order": "none"}, "notes_on_the_results": {"notes": ["Part of Zr 4d lies far down, among the s bands, which pull its lower mark down to −9.4 eV, and can pull its centre too, which comes out at −3.23 eV, so neither is given as a value.", "Within 1.5 eV of the Fermi level the density of states, per eV and atom and averaged over about 0.1 eV, is highest (0.87) at the lower end of that range. Within 1.5 eV of the Fermi level it is lowest (0.016) at +0.05 eV.", "The remaining notes are on the crystal's structure and ground state.", "The crystal lies 74 meV per atom above another structure of this formula, one from the Materials Project in space group Pnma.", "The ground state's bands, in r²SCAN+rVV10, touch or overlap only slightly, and that functional can close a real gap."]}, "run_times": {"this_property": ["Our DFT code, r²SCAN+rVV10 single point with density of states, 2 runs (10 atoms, 6×6×6 k-mesh, 11×11×11 k-mesh for the density of states): 44 to 83 s each on 16 vCPUs.", "Of these, the runs added for the analysis of the shells (methods run: r²SCAN+rVV10) used 22 vCPU-minutes.", "Of these, the runs added for the analysis of the Fermi level (methods run: r²SCAN+rVV10) used 12 vCPU-minutes.", "A calculation may also rest on runs that weren't added for it."]}}